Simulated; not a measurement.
{"formula": "Ga2SbAs", "space_group": "I-42d", "property": "relaxed structure and formation energy", "method": {"name": "r²SCAN+rVV10", "program": "dft", "known_error": "On compounds with a large volume per atom in our tests, it missed measured formation enthalpies by 0.06 eV per atom and volumes by 1.7% on average."}, "notes": ["A learned potential took the relaxation's first steps, and DFT finished it. No distortion of lower symmetry was looked for, except any that an order of spins or orbitals brings, so the crystal may be unstable against one.", "The values with spin–orbit coupling rest on a further run, with no atom moved. All the others leave it out.", "The hull is built from a list of measured and predicted phases of these elements, in the same method. Most of those were relaxed by a learned potential and then loosely by DFT, which in a few left the potential's cell as it was.", "Our list of phases has no other structure of this formula, so none was compared.", "Without spin–orbit coupling, a narrow gap in r²SCAN+rVV10 of a compound of Sb, Te, Hg or Tl can be too wide as well as too narrow.", "With spin–orbit coupling a gap in r²SCAN+rVV10 is usually too narrow, so it needn't be nearer the real one than the gap without."], "caution": "Some of these results are doubtful; see the notes after them.", "structure": {"cell": {"a": 5.88, "c": 11.716}, "sites": [["Ga", "8d", 0.2749, 0.25, 0.125], ["Sb", "4a", 0, 0, 0], ["As", "4b", 0, 0, 0.5]], "relaxed_in": "r²SCAN+rVV10", "before_relaxation": {"source": "a calculated one from the Alexandria database", "space_group": "I-42d", "cell": {"a": 5.985, "c": 11.926}, "sites": [["Ga", "8d", 0.2742, 0.25, 0.125], ["Sb", "4a", 0, 0, 0], ["As", "4b", 0, 0, 0.5]]}}, "values": {"formation_energy_eV_per_atom": -0.307, "energy_above_hull_meV_per_atom": 16, "cohesive_energy_eV_per_atom": 3.29, "band_gap_eV": 0.69, "gap_is_direct": true, "least_direct_gap_eV": 0.69, "density_g_per_cm3": 5.51, "volume_Å3_per_atom": 25.32, "magnetic_order": "none", "formation_energy_with_spin_orbit_eV_per_atom": -0.307, "band_gap_with_spin_orbit_eV": 0.54, "least_direct_gap_with_spin_orbit_eV": 0.54, "dimensions_of_bonding": 3, "is_polar": false, "nearest_neighbours_Å": {"Ga–As": 2.46, "Ga–Sb": 2.63}, "neighbours": {"Ga": "2 As at 2.46 Å and 2 Sb at 2.63 Å", "Sb": "4 Ga at 2.63 Å [tetrahedron]", "As": "4 Ga at 2.46 Å [AsGa₄ tetrahedron]"}, "shortest_distances_of_other_pairs_Å": {"Ga–Ga": 3.96}, "lowest_mixture_of_other_formulas": [{"formula": "GaAs", "space_group": "F-43m", "share_of_atoms": 0.5, "formation_energy_eV_per_atom": -0.441, "structure_is_from": "the Materials Project"}, {"formula": "GaSb", "space_group": "F-43m", "share_of_atoms": 0.5, "formation_energy_eV_per_atom": -0.206, "structure_is_from": "the Materials Project"}], "energy_above_that_mixture_meV_per_atom": 16}, "measured": ["Measured on GaAs0.5Sb0.5 (alloy, F-43m): band gap 0.81 eV."], "notes_on_the_results": {"notes": ["With a gap as narrow as this crystal's, r²SCAN+rVV10 can put the wrong valley lowest, as it does in Ge.", "The formation energy is relative to α-Ga, rhombohedral Sb and grey As.", "No moments survive from a start with parallel spins.", "The band gap is direct, at Γ."]}, "run_times": {"relaxation_and_ground_state": ["The learned potential PET-MAD, first guess at the structure, which DFT may not use (8 atoms): 12 s on 4 vCPUs (AMD EPYC).", "r²SCAN+rVV10 single point, 3 runs (8 atoms): from 7 s (75 k-points) to 25 s (75 k-points, spin-polarised) on 4 vCPUs (AMD EPYC), summing to 51 s.", "r²SCAN+rVV10 relaxation (8 atoms, 5×5×5 k-mesh, 4 steps): 40 s on 4 vCPUs (AMD EPYC).", "r²SCAN+rVV10 single point with band energies, 2 runs (8 atoms, 147 k-points): 9 s (bands at 3 k-points) and 20 s (bands at 70 k-points) on 4 vCPUs (AMD EPYC).", "r²SCAN+rVV10+SOC single point with band energies, 2 runs (8 atoms, 75 k-points): 42 s (bands at 9 k-points) and 80 s (with a search for the band edges) on 16 vCPUs.", "Together these used 41 vCPU-minutes."]}}